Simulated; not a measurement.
{"material": "amorphous SiO₂/largely crystalline HfO₂ with an oxide layer of 75% Ti and 25% Nb", "family": "dipole layers between amorphous silica and largely crystalline hafnia", "design": {"dopant": "Ti", "codopant": "Nb", "share": 25}, "added_cations_1e14_per_cm2": {"Nb": 1.81, "Ti": 5.44}, "method": "Learned potentials made this structure. NEP89 quenched the two films, and PET-MAD relaxed them, and then, with every mass set to 25 u, melted the middle of the stack at 5000 K, held it at 3200 K for 4.5 ps, cooled it to 1400 K in 9 ps and then to 100 K, and relaxed it. r²SCAN at 500 eV (PAW, Γ point, dipole correction) then relaxed it for up to 12 steps, towards 0.12 eV/Å. Atoms tagged 0 stayed where the potentials put them, and those tagged 2 moved as one body. The undoped stacks' and crystalline oxides' values were calculated beforehand in the DFT code, with the same PAW files. A threshold shift is the vacuum step of a blank, which is the same stack with a layer of HfO₂, less this stack's.", "check_against_measurements": "This method missed its check: for six elements, differences between mean shifts were 0.32 V off, where 0.25 was allowed and predicting no change gives 0.44. That supports a large change's direction, and not its size. The other quantities are unchecked. No measured shift was compared for Nb. Measured with Ti alone, in other stacks: about +0.25 V for 1 nm of its oxide (Maeng et al., Applied Physics Letters 96, 082905, 2010).", "limits": "There is no silicon channel, gate metal or fixed charge, and the layer was put at the interface by hand. The potentials have no explicit long-range electrostatics. PET-MAD's energies favour large dipoles more than r²SCAN's do, so it probably exaggerates differences between layers. The slab's free faces can set its gap. The melt's height is fixed by an assumed volume for each oxide, which the added thickness mostly repeats.", "note": "This is one small glass. Its step scatters from glass to glass by 0.6 to 1.2 V, depending on the layer, so only the mean of many is a prediction. A state's shares are as the DFT code divides it among the atoms, and another division would give other shares.", "zero_of_the_shifts": "The blank only adds HfO₂ to HfO₂, which should shift nothing, yet its vacuum step lies 0.26 ± 0.05 V from that of the stack with no layer, for an unknown cause. So the zero of these shifts is unsure by about that much, and those from the blank were mostly more negative than the measured ones. This layer's mean shift is negative from the blank and positive from the stack with no layer, so the calculation doesn't show which way it moves a threshold.", "threshold_shift_of_all_cells_V": {"mean": -0.107, "standard_error": 0.066, "cells": 125, "mean_from_the_stack_with_no_layer": 0.155}, "r2SCAN": {"vacuum_step_hafnia_less_silica_eV": -2.534, "slab_gap_eV": 3.268, "highest_filled_state_shares": {"O": 0.95, "Si": 0.02, "Hf": 0.0, "Ti": 0.02, "Nb": 0.01}, "lowest_empty_state_shares": {"O": 0.18, "Si": 0.0, "Hf": 0.03, "Ti": 0.77, "Nb": 0.02}, "threshold_shift_V": 0.894, "largest_force_left_eV_per_angstrom": 0.103, "dopants": {"Nb": {"effective_coordination_number": 4.64, "oxygen_bond_angstrom": 1.911, "share_of_its_oxygens_on_Si": 0.3, "share_of_its_oxygens_on_Hf": 0.5}, "Ti": {"effective_coordination_number": 3.85, "oxygen_bond_angstrom": 1.84, "share_of_its_oxygens_on_Si": 0.25, "share_of_its_oxygens_on_Hf": 0.4}}, "Si_O_Si_bridges": 44, "oxygens_on_one_Si": 8, "O_O_bonds": 0}, "HSE06_on_that_structure": {"vacuum_step_hafnia_less_silica_eV": -2.734, "slab_gap_eV": 4.573}, "structure_from_the_learned_potentials": {"cell_angstrom": [10.5, 10.5, 29.0], "elements": "O O Si O Si O Si O O O O Si O Si O O Si O O O O O O Si O O O O Si O O O Si Si Si O O Si O O Si O Si O O Si Si O O Si O Si Si O Si Si O O O O O O O O O O O Si O O Si Si O O Hf Hf O O O Hf Hf O O O O Hf Hf O Hf O Hf Hf O O O O O O O Hf Hf O O O O O O O O O Hf Hf O O O Hf Hf O O Hf O Hf O O O O Hf O Hf Hf O Hf Hf O O O O O Hf O Hf O O O Ti Ti O O O Nb O Ti O O O Ti Nb O O O Ti O O O O Ti O O O", "tags": "0000110011101101010100000011000010000101101100111010111101000110010010101112212211121221222121112122111121111221121212222122211122211222121212211111111111111111111111111", "positions_angstrom": [[2.664, 7.051, 7.414], [5.564, 3.476, 7.886], [6.219, 0.589, 6.916], [2.446, 10.055, 8.826], [3.235, 5.655, 12.877], [6.424, 10.484, 10.261], [6.163, 3.412, 6.385], [1.375, 8.033, 5.381], [8.386, 9.315, 11.37], [6.557, 6.413, 9.952], [5.47, 4.066, 16.15], [8.824, 4.387, 7.203], [4.49, 6.189, 11.992], [5.452, 2.747, 11.425], [7.292, 1.156, 8.028], [0.387, 5.337, 10.846], [5.41, 6.345, 5.892], [4.077, 7.2, 9.705], [6.736, 7.254, 5.582], [0.23, 9.885, 10.133], [0.376, 8.959, 7.633], [8.032, 5.595, 7.883], [9.531, 3.603, 8.443], [0.558, 3.048, 8.465], [3.46, 4.846, 8.464], [6.916, 9.828, 6.181], [8.495, 3.891, 15.989], [6.756, 2.516, 10.453], [0.179, 8.973, 6.034], [4.008, 6.889, 5.198], [3.392, 2.081, 8.486], [5.607, 4.732, 5.568], [1.121, 3.988, 11.322], [7.649, 8.38, 6.373], [3.836, 6.4, 8.341], [9.908, 4.815, 6.062], [5.872, 1.86, 5.918], [9.513, 10.427, 10.999], [5.21, 6.528, 7.49], [1.218, 7.631, 9.738], [0.098, 1.765, 13.258], [7.77, 8.082, 7.983], [5.261, 6.979, 10.801], [9.136, 6.956, 9.858], [9.162, 8.438, 5.735], [3.307, 0.58, 7.863], [7.819, 6.772, 8.962], [10.074, 0.545, 12.359], [0.304, 3.107, 12.395], [0.934, 4.253, 5.957], [2.495, 4.451, 12.067], [4.21, 3.451, 8.749], [7.304, 1.22, 9.663], [5.741, 3.801, 12.638], [1.126, 9.122, 9.051], [6.789, 9.571, 11.561], [0.987, 2.714, 5.335], [4.447, 3.441, 10.348], [1.383, 4.032, 7.486], [1.86, 5.415, 5.324], [4.829, 0.07, 7.612], [1.197, 3.077, 9.957], [8.85, 1.084, 10.09], [2.594, 0.757, 6.408], [7.766, 3.491, 6.404], [5.306, 6.926, 16.458], [0.278, 0.039, 5.528], [2.464, 6.873, 5.794], [5.813, 8.304, 11.487], [0.528, 1.597, 7.717], [0.05, 6.892, 10.617], [1.073, 1.298, 6.187], [2.562, 7.357, 19.277], [7.395, 1.975, 17.529], [8.656, 1.717, 19.625], [2.474, 8.736, 23.382], [1.004, 8.739, 21.988], [4.639, 3.509, 20.057], [8.975, 8.747, 21.781], [2.476, 1.734, 23.381], [8.989, 8.773, 19.585], [10.163, 0.039, 20.147], [7.856, 8.473, 17.571], [1.329, 10.487, 23.802], [10.249, 5.616, 14.227], [2.475, 5.232, 23.379], [10.392, 3.485, 22.266], [5.303, 8.984, 18.227], [7.729, 5.238, 23.366], [3.773, 6.985, 23.752], [5.138, 6.986, 22.276], [3.786, 1.582, 19.66], [3.772, 10.485, 23.757], [6.738, 2.127, 14.613], [9.557, 2.006, 14.451], [2.038, 2.148, 18.808], [8.975, 1.736, 21.784], [2.443, 6.407, 16.747], [1.007, 5.235, 21.983], [5.136, 10.486, 22.278], [3.49, 5.47, 19.733], [6.961, 5.294, 18.268], [0.773, 4.014, 16.417], [9.783, 5.179, 18.151], [3.721, 8.74, 21.796], [7.437, 3.353, 19.739], [7.715, 10.437, 19.344], [5.018, 1.604, 18.134], [6.536, 10.113, 13.062], [6.251, 8.738, 21.982], [5.139, 3.485, 22.276], [0.618, 3.486, 18.326], [9.994, 3.466, 20.123], [6.253, 1.734, 21.989], [8.43, 0.044, 16.176], [10.394, 6.987, 22.264], [3.933, 8.823, 19.684], [9.026, 6.99, 23.734], [6.582, 10.484, 23.8], [7.728, 8.738, 23.368], [8.979, 5.238, 21.781], [8.502, 5.183, 19.692], [1.328, 3.486, 23.802], [9.024, 10.489, 23.744], [3.725, 1.733, 21.795], [8.762, 7.994, 14.563], [0.96, 0.242, 18.386], [10.229, 7.011, 20.05], [7.73, 1.735, 23.372], [10.39, 10.489, 22.269], [3.773, 3.482, 23.752], [6.391, 7.237, 18.239], [6.697, 10.469, 17.398], [6.253, 5.238, 21.982], [6.584, 3.49, 23.797], [1.331, 6.984, 23.797], [4.986, 6.95, 20.03], [9.023, 3.488, 23.737], [0.809, 6.796, 18.241], [3.725, 5.232, 21.795], [5.97, 3.443, 18.138], [1.007, 1.738, 21.987], [6.584, 6.988, 23.795], [10.154, 6.96, 16.523], [0.364, 7.244, 13.771], [1.917, 10.257, 14.867], [4.923, 1.417, 12.181], [3.55, 9.871, 14.086], [10.025, 1.721, 18.111], [4.04, 5.667, 16.222], [2.562, 10.271, 19.47], [8.227, 2.069, 15.633], [3.925, 5.078, 14.307], [7.709, 7.15, 19.829], [1.45, 1.223, 13.963], [9.882, 5.06, 15.942], [5.087, 0.461, 13.989], [4.26, 4.87, 18.02], [5.662, 10.441, 15.721], [1.829, 0.126, 16.619], [5.324, 3.395, 14.395], [10.416, 7.589, 12.08], [0.606, 8.933, 14.834], [4.154, 2.107, 14.587], [2.15, 6.762, 13.383], [9.306, 8.715, 15.943], [4.944, 0.02, 20.284], [1.68, 5.008, 19.131], [0.065, 8.866, 18.187]]}, "structure_after_r2SCAN": {"cell_angstrom": [10.5, 10.5, 29.0], "elements": "O O Si O Si O Si O O O O Si O Si O O Si O O O O O O Si O O O O Si O O O Si Si Si O O Si O O Si O Si O O Si Si O O Si O Si Si O Si Si O O O O O O O O O O O Si O O Si Si O O Hf Hf O O O Hf Hf O O O O Hf Hf O Hf O Hf Hf O O O O O O O Hf Hf O O O O O O O O O Hf Hf O O O Hf Hf O O Hf O Hf O O O O Hf O Hf Hf O Hf Hf O O O O O Hf O Hf O O O Ti Ti O O O Nb O Ti O O O Ti Nb O O O Ti O O O O Ti O O O", "tags": "0000110011101101010100000011000010000101101100111010111101000110010010101112212211121221222121112122111121111221121212222122211122211222121212211111111111111111111111111", "positions_angstrom": [[2.664, 7.051, 7.414], [5.564, 3.476, 7.886], [6.219, 0.589, 6.916], [2.446, 10.055, 8.826], [3.377, 5.676, 12.817], [6.493, 10.595, 10.27], [6.163, 3.412, 6.385], [1.375, 8.033, 5.381], [8.459, 9.316, 11.267], [6.61, 6.442, 9.946], [5.93, 4.332, 15.942], [8.824, 4.387, 7.203], [4.621, 6.216, 11.947], [5.638, 2.869, 11.362], [7.292, 1.156, 8.028], [0.465, 5.385, 10.811], [5.41, 6.345, 5.892], [4.099, 7.217, 9.691], [6.736, 7.254, 5.582], [0.327, 9.907, 10.186], [0.376, 8.959, 7.633], [8.032, 5.595, 7.883], [9.531, 3.603, 8.443], [0.558, 3.048, 8.465], [3.46, 4.846, 8.464], [6.916, 9.828, 6.181], [8.895, 4.068, 15.903], [6.916, 2.629, 10.376], [0.179, 8.973, 6.034], [4.008, 6.889, 5.198], [3.392, 2.081, 8.486], [5.607, 4.732, 5.568], [1.204, 4.045, 11.272], [7.649, 8.38, 6.373], [3.836, 6.4, 8.341], [9.908, 4.815, 6.062], [5.872, 1.86, 5.918], [9.568, 10.467, 10.972], [5.21, 6.528, 7.49], [1.261, 7.639, 9.686], [0.315, 1.803, 13.121], [7.77, 8.082, 7.983], [5.32, 7.04, 10.748], [9.181, 6.963, 9.847], [9.162, 8.438, 5.735], [3.307, 0.58, 7.863], [7.861, 6.779, 8.951], [9.989, 0.651, 12.364], [0.341, 3.192, 12.325], [0.934, 4.253, 5.957], [2.584, 4.498, 12.025], [4.21, 3.451, 8.749], [7.396, 1.285, 9.631], [6.002, 3.954, 12.52], [1.139, 9.135, 9.039], [6.88, 9.61, 11.492], [0.987, 2.714, 5.335], [4.525, 3.443, 10.338], [1.383, 4.032, 7.486], [1.86, 5.415, 5.324], [4.829, 0.07, 7.612], [1.252, 3.105, 9.932], [8.948, 1.101, 10.01], [2.594, 0.757, 6.408], [7.766, 3.491, 6.404], [5.76, 7.149, 16.192], [0.278, 0.039, 5.528], [2.464, 6.873, 5.794], [5.842, 8.396, 11.403], [0.528, 1.597, 7.717], [0.104, 6.924, 10.578], [1.073, 1.298, 6.187], [2.955, 7.624, 19.062], [7.826, 2.212, 17.431], [9.058, 1.995, 19.349], [2.886, 9.018, 23.114], [1.416, 9.021, 21.72], [5.066, 3.775, 19.801], [9.386, 9.029, 21.513], [2.888, 2.016, 23.113], [9.398, 9.025, 19.33], [10.589, 0.319, 19.869], [8.291, 8.685, 17.402], [1.74, 10.769, 23.534], [10.403, 5.718, 13.989], [2.887, 5.514, 23.111], [10.804, 3.767, 21.998], [5.711, 9.215, 18.004], [8.141, 5.52, 23.098], [4.185, 7.267, 23.484], [5.55, 7.268, 22.008], [4.187, 1.852, 19.384], [4.184, 10.767, 23.489], [7.222, 2.318, 14.478], [10.162, 2.048, 14.568], [2.439, 2.407, 18.537], [9.387, 2.018, 21.516], [2.91, 6.704, 16.562], [1.419, 5.517, 21.715], [5.548, 10.768, 22.01], [3.89, 5.749, 19.477], [7.408, 5.556, 18.017], [1.22, 4.31, 16.17], [10.207, 5.485, 17.889], [4.133, 9.022, 21.528], [7.861, 3.653, 19.54], [8.123, 10.687, 19.164], [5.436, 1.875, 17.883], [6.734, 10.152, 13.006], [6.662, 9.02, 21.714], [5.551, 3.767, 22.007], [1.043, 3.756, 18.067], [10.418, 3.742, 19.855], [6.664, 2.017, 21.721], [8.741, 0.266, 16.053], [10.806, 7.269, 21.996], [4.324, 9.088, 19.428], [9.437, 7.272, 23.466], [6.994, 10.766, 23.532], [8.139, 9.02, 23.099], [9.39, 5.52, 21.513], [8.938, 5.472, 19.442], [1.74, 3.768, 23.534], [9.436, 10.771, 23.476], [4.136, 2.015, 21.527], [8.892, 8.174, 14.502], [1.343, 0.517, 18.09], [10.643, 7.278, 19.793], [8.142, 2.017, 23.104], [10.802, 10.771, 22.001], [4.184, 3.764, 23.483], [6.794, 7.471, 18.005], [7.036, 10.738, 17.262], [6.664, 5.52, 21.713], [6.995, 3.772, 23.529], [1.743, 7.266, 23.529], [5.396, 7.214, 19.774], [9.435, 3.77, 23.469], [1.243, 7.067, 17.951], [4.136, 5.514, 21.527], [6.406, 3.73, 17.941], [1.418, 2.019, 21.719], [6.996, 7.27, 23.527], [10.66, 7.186, 16.158], [0.594, 7.352, 13.681], [2.162, 10.398, 14.564], [5.161, 1.556, 12.19], [3.824, 9.887, 13.984], [10.422, 2.011, 17.823], [4.467, 5.902, 15.994], [2.996, 10.535, 19.094], [8.674, 2.247, 15.546], [4.127, 5.122, 14.208], [8.111, 7.407, 19.615], [1.806, 1.22, 13.401], [10.248, 5.256, 15.735], [5.315, 0.531, 13.91], [4.686, 5.123, 17.792], [5.986, 10.612, 15.612], [2.077, 0.432, 16.274], [5.747, 3.484, 14.284], [10.546, 7.674, 12.023], [0.808, 9.152, 14.564], [4.562, 2.218, 14.622], [2.346, 6.835, 13.325], [9.608, 8.951, 15.753], [5.34, 0.293, 20.015], [2.091, 5.276, 18.882], [0.469, 9.111, 17.912]]}, "run_times": ["melt and quench of 2 cells with the learned potential PET-MAD, 64 runs (169 atoms): 2,472 to 5,498 s each on 4 vCPUs (AMD EPYC, Intel Xeon).", "r²SCAN relaxation, 127 runs (169 atoms): 113 to 826 s each on 16 vCPUs (AMD EPYC, Intel Xeon).", "HSE06 single point, 4 runs (169 atoms): 507 to 950 s each on 16 vCPUs (AMD EPYC, Intel Xeon)."]}